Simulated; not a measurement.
{"formula": "FeSnF6", "space_group": "C2/m", "property": "Mössbauer parameters", "of": {"nucleus": "119Sn"}, "method": {"name": "r²SCAN", "program": "dft", "known_error": "In our tests its isomer shifts missed 27 measured ones by 0.12 mm/s on average, and its splittings were typically a quarter off, and too large for tin(II)."}, "notes": ["The parameters are for atoms at rest. Velocities are for the γ ray of 23.87 keV. They are calculated without the U, on the structure and in the magnetic order that r²SCAN+U gave. The splitting has the sign of eQVzz, for the excited level's tabulated quadrupole moment Q of −132 mb (Stone, IAEA, INDC(NDS)-0833, 2021).", "The hyperfine field rests on the calculated magnetic order, leaves out its orbital and dipolar parts, and isn't given as a value. At Sb in Pd₂MnSb it was 15% too large (Phys. Rev. C 13, OSTI 7362589).", "The isomer shift is against CaSnO₃ or SnO₂, from the density at the nucleus by a straight line that is fitted to the measured shifts of 27 sites. How well it ranks similar crystals hasn't been tested.", "Spin–orbit coupling is left out, which can move the gradients at and beside Sn. In our tests it moved some heavy elements' by next to nothing, and Bi's in Bi₂Se₃ by over half.", "The gradients are those of the magnetic state, whose order, uneven filling of the orbitals or slight distortion can give a site a gradient or an asymmetry that the structure's symmetry forbids.", "The remaining notes are on the crystal's structure and ground state.", "In our tests on five chlorides and bromides, the gap in r²SCAN with a U was up to 1.5 eV too narrow. We have tested no fluoride, whose gap may be several eV too narrow.", "r²SCAN+U can choose the wrong magnetic order, or give one to a crystal that really has none.", "With a U, an order of the d orbitals can distort a crystal far more than it really does."], "caution": "The crystal's structure or ground state is in some doubt; see the notes after the results.", "structure": {"cell": {"a": 7.811, "b": 8.104, "c": 5.554, "beta": 134.5}, "sites": [["Fe", "2a", 0, 0, 0], ["Sn", "2b", 0, 0.5, 0], ["F", "4g", 0, 0.2579, 0], ["F", "4i", 0.1977, 0, 0.8913], ["F", "4i", 0.3131, 0, 0.5163]], "relaxed_in": "r²SCAN+U (U = 2.5 eV on Fe)", "starting_structure": "a calculated one from the Open Quantum Materials Database"}, "values": {"sites": {"Sn": {"isomer_shift_mm_per_s": -0.34, "quadrupole_splitting_mm_per_s": -0.32, "Vzz_1e21_V_per_m2": 3.88, "asymmetry": 0.09, "Vzz_axis": "towards a neighbouring F", "contact_hyperfine_field_T": null}}}, "ground_state": {"method": "r²SCAN+U", "program": "dft", "energy_above_hull_meV_per_atom": 14, "magnetic_order": "antiferromagnetic"}, "notes_on_the_results": {"notes": ["At Sn the calculation gives a contact hyperfine field of size 20.6 T.", "By Löwdin's projections, Sn's valence shell holds 0.70 s and 1.16 p electrons, of which the p orbital along the axis of Vzz holds 0.39 electrons, and the two across it 0.39 each on average. These counts move charge from anions to cations, so they compare only between sites with like neighbours, and to about 0.03 electron. In our tests an imbalance of under 0.2 electron followed the gradient poorly. In a few test crystals an s electron was worth about +3.6 mm/s of shift, and a p electron −0.4.", "The remaining notes are on the crystal's structure and ground state.", "The crystal's relaxation began in space group Fm-3m with 8 atoms in the primitive cell, and didn't keep that symmetry.", "The crystal lies 14 meV per atom above another structure of this formula, one from the Materials Project in space group P-1.", "The electrons with a U may settle in several states, and this is the lowest that a search found in this cell."]}, "run_times": {"this_property": ["r²SCAN single point (16 atoms, 32 k-points, spin-polarised): 46 s on 4 vCPUs (AMD EPYC).", "r²SCAN single point, 2 runs (16 atoms, 150 k-points, spin-polarised): 34 to 41 s each on 16 vCPUs (AMD EPYC).", "r²SCAN single point with electric field gradients (16 atoms, 150 k-points, spin-polarised): 30 s on 16 vCPUs (AMD EPYC).", "Together these used 31 vCPU-minutes."]}}